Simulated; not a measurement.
{"formula": "La2Rh4PtB4", "space_group": "Fmmm", "property": "Bader charges", "method": {"name": "r²SCAN, with Bader's analysis of the density", "program": "our DFT code", "known_error": "In our tests on over 100 crystals, our DFT code's and VASP's mean charges of an element differed by 0.01 e in the median, and by about 0.3 e at most, in perchlorates, where our DFT code's match a calculation with all the electrons."}, "notes": ["Sites are numbered by element in the order of the structure's list, and are given only where an element's atoms differ by 0.05 e or more.", "A Bader charge is not an oxidation state: in a salt it's usually smaller, and in an alloy it also counts how the atoms share the space.", "Our own script averages the atoms' charges, and gives any maximum of the density on a bond between two like atoms of a non-metal or metalloid to those atoms.", "Electrons between the atoms, as in an electride, count as an atom's unless the density has a maximum there.", "The values leave out spin–orbit coupling."], "structure": {"cell": {"a": 5.545, "b": 10.182, "c": 11.281}, "sites": [["La", "8i", 0, 0, 0.3546], ["Rh", "8e", 0.25, 0.25, 0], ["Rh", "8f", 0.25, 0.25, 0.25], ["Pt", "4a", 0, 0, 0], ["B", "16m", 0, 0.1642, 0.13]], "relaxed_in": "r²SCAN", "starting_structure": "a calculated one from the Open Quantum Materials Database"}, "values": {"mean_charges_e": {"La": 1.56, "Rh": -0.45, "Pt": -0.88, "B": -0.11}, "charges_of_unlike_sites_e": {"Rh1": -0.33, "Rh2": -0.56}, "mean_basin_volumes_Å3": {"La": 19.9, "Rh": 16.2, "Pt": 20.1, "B": 8.7}}, "ground_state": {"method": "r²SCAN", "program": "our DFT code", "energy_above_hull_meV_per_atom": 47, "magnetic_order": "none"}, "run_times": {"this_property": ["Our DFT code, r²SCAN single point with Bader charges (11 atoms, 640 k-points): 17 s on 16 vCPUs (AMD EPYC)."]}}